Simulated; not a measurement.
{"formula": "Bi2InTe4", "space_group": "R-3m", "property": "optical response and colour of a metal", "method": {"name": "r²SCAN+rVV10", "program": "dft", "known_error": "In our tests on 21 metals, its reflectance near 633 nm missed the measured one by 4 percentage points in the median, but by 19 to 28 in copper, TiN and AuAl₂, and in an earlier test by 38 in VN."}, "notes": ["The spectrum is that of independent particles, without local fields or spin–orbit coupling. The free electrons' damping isn't calculated, but taken as 0.1 eV. The transitions between bands are smeared by 0.1 eV, and their lifetimes, which would smooth peaks and dips, are left out.", "A reflectance is a flat surface's at normal incidence, and the colour is that of its mirror reflection in daylight. They and ε are means over polarisations. The film is free-standing and has that mean ε, and the sunlight is AM1.5G. The sphere is far smaller than the wavelength, and a value for a range is a mean over photon energy. The dip is the lowest clear local minimum from 390 to 750 nm, and its place is only rough.", "Local fields would change ε most for light polarised perpendicular to its layers.", "The lowest plasmon is taken as the first energy at which ε₁ rises through zero with an ε₂ under 2, or under 5 if that zero is sharp. The strongest peak of energy loss can lie far higher. Over 8 eV ε₁ often grazes zero, so the plasmon can be many eV wide, and another zero could have counted. Its energy hasn't been tested against measurement."], "structure": {"cell": {"a": 4.357, "c": 42.951}, "sites": [["Bi", "6c", 0, 0, 0.2432], ["In", "3a", 0, 0, 0], ["Te", "6c", 0, 0, 0.1306], ["Te", "6c", 0, 0, 0.3749]], "relaxed_in": "r²SCAN+rVV10", "starting_structure": "a calculated one from the Alexandria database"}, "values": {"unscreened_plasma_energy_of_free_electrons_eV": 2.54, "least_unscreened_plasma_energy_over_polarisations_eV": 2.29, "polarisation_of_plasmon_and_onset": "along c", "lowest_plasmon_eV": 14.54, "interband_onset_eV": 0.66, "reflectance_percent": {"450 nm": 65, "550 nm": 54, "633 nm": 53, "650 nm": 53}, "permittivity_at_633_nm": {"ε1": 12, "ε2": 25}, "dip_in_reflectance": {"wavelength_nm": 600, "reflectance_percent": 51}, "interband_ε2": {"0.5 eV": 0.11, "0.75 eV": 0.83, "1 eV": 6.6, "1.25 eV": 31, "1.5 eV": 31, "2 eV": 24, "3 eV": 28, "5 eV": 2.7}, "colour_CIELAB": {"L*": 79, "a*": -1, "b*": -9, "C*": 9}, "sunlight_absorbed_by_an_opaque_piece_percent": 44, "daylight_through_a_10_nm_film_percent": 14, "width_of_hyperbolic_range_eV": 0.02, "absorption_of_a_small_sphere_in_water_um2_per_um3": {"400 to 700 nm": 7.2, "700 to 1350 nm": 2.4}, "mean_interband_ε2_from_800_to_2500_nm": 14}, "ground_state": {"method": "r²SCAN+rVV10", "program": "dft", "energy_above_hull_meV_per_atom": 36, "magnetic_order": "none"}, "notes_on_the_results": {"notes": ["The DFT code found the electrons' ground state again for the spectrum, with its own PAW datasets, at the structure that an earlier build had relaxed. The spectrum's ε₁ includes, at each photon energy, the part from the empty bands above those that are summed, and from the atoms' cores where their datasets allow that.", "The free electrons' plasma energy is 2.54 eV (2.3 across c and 3.0 along c). The plasmon is given for light polarised along c, where the crystal conducts best. That polarisation's ε₁ first rises through zero at 0.55 eV, but with an ε₂ of 5.6 that is too damped to count as a plasmon. The lowest zero that is sharp, or has little loss, is the plasmon at 14.54 eV.", "Up to 8 eV, the mean ε₂ of the transitions between bands has local peaks of 30 at 1.4 eV, 39 at 2.5 eV and 5.3 at 7.1 eV. For light polarised along c, the ε₂ of the transitions between bands first reaches 1 at 0.66 eV. A clear window, in which it stays under 1 just above the plasmon, is looked for only where the plasmon lies under 5 eV.", "At 633 nm, depending on the polarisation, it reflects 54% across c and 50% along c, a contrast of 4 points.", "Between 0.5 and 5 eV, a small sphere of it in water absorbs with its most prominent peak at 2.04 eV, where its cross-section for each volume is 6.3 μm² per μm³ and ε is 10 + 25i for the polarisation that absorbs most. By 5 eV that cross-section has risen further, to 183. The sphere's plasmon needs ε₁ near −3.5 and a small ε₂.", "From 6.40 eV to 6.73 eV, ε₁ is negative for one polarisation and positive for another, and that is the widest of several such stretches. But to count as hyperbolic it has to be larger in size than ε₂ in both, and no such range is 0.05 eV wide. Within that stretch it comes nearest at 6.55 eV, where ε is 0.49 + 3.8i across c and −0.41 + 3.1i along c.", "ε₁ only grazes zero at the plasmon of 14.54 eV, so a small change in ε₁ would remove that crossing. At energies just above the plasmon it stays under 0.01, and it turns negative again at 14.65 eV. Its widest positive stretch after that is from 15.51 eV to the spectrum's end, at 18.97 eV.", "The remaining notes are on the crystal's structure and ground state.", "Spin–orbit coupling takes the ground state's density of states at the Fermi level from 0.47 to 0.60 per eV per atom. The coupling's change in the states at the Fermi level is only rough, above all near a band's edge, since its tetrahedra aren't corrected for the bands' curvature."]}, "run_times": {"this_property": ["r²SCAN+rVV10 single point with independent-particle optics (7 atoms, 256 k-points, 63 empty bands, k·p interpolation between the k-points): 34 s on 16 vCPUs (Intel Xeon)."]}}